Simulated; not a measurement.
{"material": "amorphous Nb₇₀Ge₃₀", "nominal_atomic_percent": {"Ge": 30.0, "Nb": 70.0}, "how_its_cells_were_made": "The learned potential PET-MAD-S 1.6 cooled 6 melts of about 100 atoms (starting temperature 2200 to 2500 K) at 17 to 20 K/ps, with its pressure corrected to DFT's, to 45% of their starting temperature, and then to 300 K in a few ps. VASP, in r²SCAN at one k-point, without spin, then relaxed each glass's atoms and volume at 0 K. So fast a quench leaves more disorder than a real glass has, and the composition may really crystallise or unmix.", "cell": "Number 5 of 6. One cell's values scatter about the glass's.", "atoms_in_the_cell": {"Ge": 30, "Nb": 70}, "structure": {"method": "A learned potential's quench, relaxed in r²SCAN by VASP.", "cubic_cell_side_angstrom": 12.057, "positions_angstrom": {"Ge": [[2.69, 7.99, 5.62], [0.8, 0.82, 9.71], [0.73, 4.53, 0.82], [3.48, 4.29, 11.74], [1.55, 5.91, 4.24], [11.5, 10.44, 11.8], [3.74, 10.29, 8.6], [0.84, 3.75, 5.92], [4.01, 10.99, 3.58], [5.03, 4.92, 4.43], [5.23, 9.19, 0.99], [5.54, 2.99, 8.75], [9.02, 9.05, 9.19], [9.68, 3.73, 3.15], [9.23, 6.02, 6.3], [10.49, 8.08, 2.39], [5.27, 1.49, 0.47], [8.75, 3.77, 11.55], [11.72, 11.23, 3.55], [9.5, 1.14, 5.64], [7.31, 9.47, 5.94], [10.3, 3.84, 8.32], [2.05, 6.77, 8.47], [7.23, 5.44, 1.21], [11.62, 10.88, 6.54], [7.64, 0.21, 3.19], [5.97, 6.28, 9.59], [9.36, 0.65, 0.32], [0.88, 8.58, 10.16], [8.84, 9.51, 11.67]], "Nb": [[7.94, 2.11, 7.63], [0.67, 6.88, 1.94], [5.52, 7.46, 5.33], [11.32, 10.63, 9.18], [1.79, 10.56, 5.0], [5.14, 2.72, 6.07], [10.82, 6.06, 4.15], [3.59, 1.51, 10.37], [2.52, 8.48, 0.37], [6.8, 0.1, 5.79], [1.59, 6.15, 11.05], [5.16, 3.92, 2.0], [8.38, 6.55, 10.94], [5.59, 7.03, 2.79], [0.33, 3.59, 3.16], [9.37, 10.69, 4.73], [0.73, 4.55, 8.43], [3.53, 11.5, 1.03], [8.12, 11.49, 10.01], [8.6, 7.97, 4.21], [3.74, 8.15, 10.15], [4.56, 7.6, 7.7], [6.36, 9.94, 8.3], [6.41, 9.88, 3.43], [10.19, 1.19, 3.03], [2.65, 2.37, 1.24], [8.03, 4.46, 9.14], [1.4, 9.18, 7.61], [0.83, 9.79, 1.81], [9.56, 10.51, 2.03], [4.43, 10.09, 6.03], [2.97, 5.47, 2.05], [4.97, 6.53, 0.1], [11.01, 7.9, 11.84], [6.55, 8.71, 10.68], [10.99, 4.9, 10.78], [7.49, 2.67, 4.54], [6.47, 5.03, 6.82], [10.14, 8.6, 6.75], [7.63, 7.36, 7.81], [5.08, 11.15, 10.8], [1.89, 0.62, 3.02], [10.92, 6.98, 8.99], [10.23, 3.61, 5.71], [9.91, 5.62, 1.4], [7.05, 11.25, 0.69], [3.58, 0.68, 5.53], [0.04, 8.53, 4.57], [3.72, 4.88, 9.21], [9.03, 11.33, 7.51], [0.52, 0.63, 0.29], [6.09, 4.06, 11.23], [0.22, 6.48, 6.51], [7.81, 8.06, 1.43], [10.16, 1.81, 10.06], [2.13, 10.85, 10.77], [7.64, 2.56, 1.63], [1.93, 11.88, 7.6], [2.6, 2.46, 7.59], [2.87, 3.16, 4.26], [3.15, 5.3, 6.41], [3.32, 8.5, 3.08], [1.26, 3.17, 10.61], [7.72, 5.35, 3.88], [5.34, 0.43, 8.13], [5.13, 1.27, 3.14], [10.88, 2.81, 0.8], [11.37, 1.48, 7.64], [7.13, 1.72, 10.58], [0.44, 1.24, 5.24]]}}, "density": {"method": "The volume that VASP's r²SCAN gave after the learned potential's quench.", "known_error": "Against 31 measured amorphous metals it was 3% high on average, and its root-mean-square error in a change was 9%.", "g_per_cm3": 8.23}, "resistivity": {"method": "Calculated by the Kubo–Greenwood formula, in r²SCAN without spin, by our plane-wave PAW DFT code, at 500 eV on a shifted 3×3×3 mesh. The formula's delta function is broadened to a half-width of 0.1 eV at 1/e of its height. The conductivity is averaged over the axes. The structure is VASP's relaxed one, with no thermal motion, so the temperature enters only by the Fermi function. Spin–orbit coupling, localisation beyond the cell, and a real sample's impurities, voids and surfaces are left out.", "known_error": "It narrowly missed our bar on 93 measured amorphous metals with under 40% of Mn, Fe and Co. It was about 10% low on average, and the root-mean-square error of the logarithm was 26% (32% among films), against 53% for one constant. By a split made afterwards, the 71 that are based on transition metals give 21% against 28%, with 83% of clearly different pairs in the right order, where our bar is 85%. All ten that measure over 300 µΩ cm came out at 0.4 to 0.7 of that. Only one of the 93 held nitrogen, and none was a boride or phosphide of an early transition metal.", "at_300_k_microohm_cm": 161.0, "at_other_broadenings_microohm_cm": {"0.05 eV": 161.0, "0.2 eV": 163.0, "0.4 eV": 160.0}, "notes_on_the_results": {"cautions": ["Among the checked alloys that were calculated at 100 to 200 µΩ cm, one constant did as well as this method (22%), so a small difference from another such alloy may not be real."]}}, "density_of_states": {"method": "Our sums over the same levels, in r²SCAN without spin, by our plane-wave PAW DFT code, each broadened by exp(−x²/s²) with s = 0.15 eV, and counting both spins.", "known_error": "It wasn't checked against measurements. A measured Sommerfeld coefficient is larger than the bare one, by the electrons' coupling to vibrations and spins.", "at_the_fermi_level_per_ev_and_atom": 0.62}, "run_times": ["r²SCAN ground state and Kubo–Greenwood sums in our DFT code (100 atoms): 272 s on 16 vCPUs (AMD EPYC)."]}